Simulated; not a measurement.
{"formula": "LaP2", "space_group": "P2_1/c", "property": "relaxed structure and formation energy", "method": {"name": "r²SCAN", "program": "dft", "known_error": "On compounds other than oxides and halides in our tests, it missed measured formation enthalpies by 0.06 eV per atom and volumes by 1.6% on average. Its competing phases and elements may have used one too. Put on one zero, their energies agreed within 0.13 meV per atom in nine of ten, but about one magnetic run in fifty ended in another state."}, "notes": ["A learned potential took the relaxation's first steps, and DFT finished it. No distortion of lower symmetry was looked for, except any that an order of spins or orbitals brings, so the crystal may be unstable against one.", "The hull is built from a list of measured and predicted phases of these elements, in the same method. Most of those were relaxed by a learned potential and then loosely by DFT, which in a few left the potential's cell as it was.", "A label such as P1 counts that element's sites, in the structure's order.", "The formation energy is relative to double hcp La and black P (measured enthalpies usually start from red P or else from white P, which lies higher)."], "caution": "Some of these results are doubtful; see the notes after them.", "structure": {"cell": {"a": 4.158, "b": 6.688, "c": 10.311, "beta": 105.61}, "sites": [["La", "4e", 0.0815, 0.1833, 0.3596], ["P", "4e", 0.312, 0.6206, 0.4542], ["P", "4e", 0.4689, 0.1661, 0.6623]], "relaxed_in": "r²SCAN", "before_relaxation": {"source": "a calculated one from the Alexandria database", "space_group": "P2_1/c", "cell": {"a": 4.139, "b": 6.666, "c": 10.31, "beta": 105.83}, "sites": [["La", "4e", 0.0821, 0.1815, 0.3603], ["P", "4e", 0.3088, 0.6212, 0.4539], ["P", "4e", 0.4671, 0.1663, 0.6636]]}}, "values": {"formation_energy_eV_per_atom": -1.264, "energy_above_hull_meV_per_atom": 11, "cohesive_energy_eV_per_atom": 4.83, "band_gap_eV": 0.13, "gap_is_direct": false, "least_direct_gap_eV": 1.09, "density_g_per_cm3": 4.83, "volume_Å3_per_atom": 23.01, "magnetic_order": "none", "dimensions_of_bonding": 3, "is_polar": false, "nearest_neighbours_Å": {"P–P": 2.21, "La–P": 2.98}, "neighbours": {"La": "9 P at 2.98 to 3.24 Å and 3 La at 3.99 Å [1 more P at 3.94 Å]", "P1": "2 P at 2.21 and 2.27 Å (110° apart) and 4 La at 3.03 to 3.24 Å", "P2": "1 P at 2.21 Å and 5 La at 2.98 to 3.24 Å"}, "lowest_mixture_of_other_formulas": [{"formula": "LaP5", "space_group": "P2_1/m", "share_of_atoms": 0.5, "formation_energy_eV_per_atom": -0.693, "structure_is_from": "the Materials Project"}, {"formula": "LaP", "space_group": "Fm-3m", "share_of_atoms": 0.5, "formation_energy_eV_per_atom": -1.823, "structure_is_from": "the Materials Project"}], "energy_above_that_mixture_meV_per_atom": -6}, "measured": ["Measured on LaP2 (high-temperature LaAs2 type, Cc): density 4.86 g/cm³ (single crystal).", "Measured on LaP2 (Cc): volume 22.77 Å³/atom (diffraction)."], "notes_on_the_results": {"notes": ["With a gap as narrow as this crystal's, r²SCAN can put the wrong valley lowest, as it does in Ge.", "Through its 9 P, La shares faces with 4 La, edges with 8 La, and corners with 4 La.", "The crystal lies 11 meV per atom above another structure of this formula, a measured one (COD 1540873) in space group Cc. That structure has a formation energy of −1.275 eV per atom and 23.3 Å³ per atom, and is listed with 24 atoms in its primitive cell. On its own mesh of k-points, that structure's gap is 0.8 eV in r²SCAN (a full calculation, which looks between those k-points, may find it up to 1 eV narrower, or closed).", "The relaxed crystal is itself among the listed phases, one built by analogy with a form of PrP₂.", "No moments survive from a start with parallel spins.", "The band gap is indirect, from the zone-boundary point k = (0.5, 0, 0) to the zone-boundary point k = (0, 0.5, 0.5). The least direct gap lies at the zone-boundary point k = (0.5, 0, 0). Here k is in the reciprocal axes of the conventional cell.", "In r²SCAN, a gap as narrow as this crystal's is often half the real one, or less."]}, "run_times": {"relaxation_and_ground_state": ["The learned potential PET-MAD, first guess at the structure, which DFT may not use (12 atoms): 15 s on 4 vCPUs (AMD EPYC).", "r²SCAN single point, 4 runs (12 atoms): from 8 s (40 k-points, light settings) to 17 s (144 k-points) on 4 vCPUs (AMD EPYC), summing to 54 s.", "r²SCAN single point (12 atoms, 192 k-points): 11 s on 16 vCPUs (AMD EPYC).", "r²SCAN relaxation (12 atoms, 72 k-points, 6 steps): 11 s on 16 vCPUs (AMD EPYC).", "r²SCAN single point with band energies, 2 runs (12 atoms, 84 k-points): 9 s (bands at 47 k-points) and 21 s (bands at 157 k-points) on 16 vCPUs (AMD EPYC).", "r²SCAN single point with band energies (12 atoms, 84 k-points, bands at 10 k-points): 13 s on 4 vCPUs (AMD EPYC).", "Together these used 19 vCPU-minutes."]}}